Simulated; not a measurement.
{"formula": "CsLaNb2O7", "space_group": "P4/mmm", "property": "band gap under pressure", "method": {"name": "r²SCAN, from cells of slightly less and more volume with the shape and atoms relaxed, at 0 K", "program": "dft", "known_error": "In our tests of r²SCAN on nine mostly stiff crystals without moments, the gap's dE/d ln V was on average 1.0 eV from the measured one and its dE/dP 7 meV per GPa, though a soft crystal's error per GPa can be many times that."}, "notes": ["The remaining notes are on the crystal's structure and ground state.", "The gap in r²SCAN is typically 20 to 30% too narrow, by our tests."], "caution": "Some of these results are doubtful; see the notes after them.", "values": {"gap_slope_with_pressure_meV_per_GPa": 9.9, "gap_slope_with_log_volume_eV": -0.76, "least_direct_gap_slope_with_log_volume_eV": null, "hydrostatic_bulk_modulus_GPa": 76.9}, "structure": {"cell": {"a": 3.902, "c": 11.356}, "sites": [["Cs", "1a", 0, 0, 0], ["La", "1b", 0, 0, 0.5], ["Nb", "2h", 0.5, 0.5, 0.3002], ["O", "1d", 0.5, 0.5, 0.5], ["O", "2h", 0.5, 0.5, 0.1441], ["O", "4i", 0, 0.5, 0.3372]], "relaxed_in": "r²SCAN", "starting_structure": "a measured one from the Crystallography Open Database"}, "ground_state": {"method": "r²SCAN", "program": "dft", "energy_above_hull_meV_per_atom": 10, "band_gap_eV": 2.08, "magnetic_order": "none"}, "notes_on_the_results": {"notes": ["With 2% less and more volume (steps of 0.02 in ln V), and the shape and atoms relaxed, the pressure changes by +1.64 and −1.43 GPa, which is a bulk modulus of 76.9 GPa. Each 1% of volume changes a by 0.17% and c by 0.65%.", "The r²SCAN gap changes by +15 meV when squeezed and by −15 meV when stretched, so dE/d ln V is −0.76 eV and dE/dP is 9.9 meV per GPa.", "The least direct gap changes by −13 meV when squeezed and by −11 meV when stretched. Those make no single slope. The squeezed side alone gives a dE/d ln V of 0.65 eV and the stretched side −0.54, and neither counts as a result.", "A slope of under 1 eV in the volume is within the method's error, so even its sign is unsure."]}, "run_times": {"this_property": ["r²SCAN relaxation in a fixed cell, 5 runs (11 atoms, 256 k-points): from 7 s (1 step) to 17 s (5 steps) on 16 vCPUs (AMD EPYC), summing to 59 s.", "r²SCAN single point with band energies, 3 runs (11 atoms, 50 k-points, bands at 24 k-points): 7 to 8 s each on 4 vCPUs (AMD EPYC), summing to 22 s.", "Together these used 17 vCPU-minutes."]}}